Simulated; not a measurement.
{"step": "H2* + Cl* → HCl* + H*", "face": "Rh(211)", "about": "Part of a network of reactions for the thermal atomic layer deposition of Rh on itself. The slab was cut from the crystal at rev-vdW-DF2's lattice (a = 3.811 Å), and is 8.4 Å thick, with its lowest 50% of atoms held. It has (111) terraces three atoms wide, between (100) steps. In rev-vdW-DF2's tests of this slab with Cl, CO and an adatom, a finer k-mesh than the energies' moved an energy of adsorption by up to 0.02 eV (1.3%), a wider cell (where the site was the same) by 0.006 eV (0.4%), and more held layers by 0.03 eV (1.7%), where the percentages are of those energies' mean size. The clean slab has no moment in rev-vdW-DF2, but r²SCAN+rVV10 has a magnetic state that is 2 meV an atom lower, which isn't used.", "method": "Plane-wave PAW DFT in our DFT code. rev-vdW-DF2 made the structures and vibrations, from starts that learned potentials proposed, and r²SCAN+rVV10, optB88-vdW and RPBE are single points on those structures. optB88-vdW is close kin to rev-vdW-DF2, so their agreement shows little, and RPBE has no dispersion, so it binds large fragments too weakly. A star marks what is adsorbed. Each fragment is alone in its cell on a clean face, where a film that grows is crowded and rough. Energies are electronic, with no zero-point energy unless they say so. The slab is Rh72, with its lowest 36 atoms held, in a cell of 1.07 nm² by 22.5 Å, with a dipole correction. Its k-mesh is 2×2 shifted for structures and 3×3 for energies, which are extrapolated from a Gaussian smearing of 0.2 eV. Each energy had a search for lower electronic states. rev-vdW-DF2's also tested for a magnet, and the other methods have spin only where it found one. Reactants and products are each at their lowest found, and apart, from runs that aren't among those timed here. For a metal complex that any cycle doses, a whole silane, H2, O2, O3 and N2O, that is only among the forms in which it lands from the gas.", "search": "The learned potential PET-MAD began 36 scans and 80 guesses with the bonds half made, and refined the lowest.", "known_errors": ["Against 9 binding energies of H, O and small molecules on Ru, Rh and Ir, derived from measurements, the mean absolute error was 0.33 eV (29% of the mean size) in rev-vdW-DF2, 0.49 (43%) in r²SCAN+rVV10, 0.33 (29%) in optB88-vdW and 0.29 (25%) in RPBE. In rev-vdW-DF2, all of them were too strong. RPBE's error is mostly that of NH₃ and two alkanes, which it binds too weakly or not at all. In rev-vdW-DF2, 7 differences between them of over 0.2 eV (0.61 on average) were 25% off, and 100% had the right sign. So rev-vdW-DF2 missed our pass mark (0.2 eV and 25%, with differences under 50% off and 85% right in sign). Trends between faces are barely tested. No measured case had a halogen, a precursor or a large ligand, or was on Mo or a compound.", "A random 162 steps were searched again on PET-MAD alone, about three times as hard and from another seed. In rev-vdW-DF2 its top was over 0.1 eV lower (about 14% of a typical barrier) in 24, and that much higher in 11. Only 10 of the lower ones were converged saddles that lead to the products, and those were at most 0.5 eV lower.", "As a test of the program alone, VASP made r²SCAN+rVV10 single points on the same structures for 1099 steps of smaller fragments without spin. Its barriers differed from our DFT code's by a mean 0.004 eV (0.6% of their mean size), and by at most 0.03."], "outcome": "Its barrier is unknown, which doesn't show that the step is slow. The search with the potential found no path from these reactants to these products.", "notes": ["HCl* has no energy, as it relaxed to Cl* + H*."], "run_times": ["a search for a fragment's poses with the learned potential PET-MAD (74 atoms): 279 s on 16 vCPUs (AMD EPYC).", "a search for a step's saddles with the learned potential PET-MAD (75 atoms): 1,381 s on 16 vCPUs (AMD EPYC)."]}